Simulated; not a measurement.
{"title": "Selective deposition: binding and first reactions of SiMe₂(nOct)(NMe₂) [(dimethylamino)dimethyl(octyl)silane] on bare Ru(0001)", "notation": "A star marks what is bound to the surface. Me is methyl, nOct is octyl and NMe₂ is dimethylamido.", "series": [{"series": "Selective deposition: SiMe₂(nOct)(NMe₂) [(dimethylamino)dimethyl(octyl)silane] on each surface", "what_changes": "the surface"}, {"series": "Selective deposition: each inhibitor on bare Ru(0001)", "what_changes": "the inhibitor"}], "method": {"slab": "The slab was cut from the bulk crystal, with 4 atomic layers. The lowest 2 are held at the bulk's places. Its pattern was then repeated in a wider cell. For this record DFT relaxed all but the 50 held atoms of the slab's 100 (Ru₁₀₀), in a periodic cell of 13.49 by 13.49 Å at 120° (1.57 nm²) that is 30 Å high.", "dft": "Plane-wave PAW DFT, with a cutoff of 510 eV (around which the plane waves fade out), a 3×3 mesh of k-points shifted from Γ by 0.5 and 0.5 of a step, Gaussian smearing of 0.2 eV and a dipole correction. Each gas is one molecule in a box, at the same cutoff. Structures were converged on r²SCAN+rVV10's own forces, to 0.03 eV/Å unless a doubt says otherwise, by our optimiser, in which a learned potential only chooses the next point. Each energy is then a single point with a search for lower electronic states, magnetic ones included. The values in optB88-vdW, rev-vdW-DF2 and RPBE are such single points on r²SCAN+rVV10's structures, and not those methods' own minima or saddles. RPBE has no dispersion term, so can put a state that dispersion binds, as it does a large adsorbed molecule, far too high.", "search_for_poses": "Poses of the whole molecule were proposed by the learned potential PET-MAD-S 1.6.0 and another learned potential, from 240 starts and by brief heating. DFT relaxed 7 of the lowest. The bound state is the lowest that stayed whole, of those and of the reactions' own starts, and a lower one may exist.", "search_for_reactions": "The sorts of reaction were chosen by rule, from the molecule's groups and the face's sites. Each was searched with the potential PET-MAD (PET-MAD-S 1.6, learned from r²SCAN without spin), with D3(BJ) added, from many docked starts at a few sites of each kind and from the lowest poses, by climbing from half-made bonds and by driving them. DFT followed the likeliest paths of the likeliest sorts, going by their tops and by how firmly their products are held. A product is its own path's, where one was joined, and a lower one may lie at another site. A saddle has a negative curvature in DFT, and was followed down on both sides. No barrier was searched for between the gas, the bound state and a path's own start. A lower path, or another reaction altogether, may exist.", "warnings": "The optimiser's points go through the program's interface for dynamics, which can warn of a trajectory's energy whenever the search jumps to an unrelated structure. A real change of electronic state at a given structure shows against its single point, and is then listed as a doubt.", "states": "All of these are r²SCAN+rVV10's, unless a key names another method. An atom's number is its place in the cell, and a bonded neighbour is any atom within about 1.3 times the sum of the covalent radii, which at a saddle can be a mere contact. Energies count from the surface before the step, with any arriving gas far away. An imaginary wavenumber is from DFT's curvature along a direction that the optimiser's model gave, so its size is a lower limit. Where a molecule has no bound empty level, its LUMO is a state of its box. A d band's centre is taken from 10 eV below the Fermi level to 5 eV above. The dipole is the whole cell's, and is positive where its positive end is on top. Lists of vibrations hold the other atoms still, and so can give a smaller imaginary one. Positions are those of the molecule and the atoms that hold it, with the vacuum along +z."}, "known_errors": ["This method's transition states missed our check against measurements: r²SCAN+rVV10 put 18 of 19, mostly of small molecules on silicon and metals, lower against the gas than experiments do, and was off by 0.38 eV on average (76% of their mean size, or 3.7 decades in a rate at 250 °C), and rev-vdW-DF2 by 0.30 eV (59%). A second check judged r²SCAN+rVV10's mean errors by pass marks that we fixed beforehand. Its measurements are mostly of small molecules, and its desorptions mostly of weakly bound ones, near 200 K. The 55 free-energy barriers to desorption from metals were 22% off, mostly too high, which passes, but is no better than guessing one value for all (rev-vdW-DF2 was 30% off, mostly too low, and misses). Without Au and Ag r²SCAN+rVV10's error is 32%, which would miss. The 31 on bare oxides and graphite were 18% off, which passes (rev-vdW-DF2 was 29% off, and misses). The 20 prefactors of desorption were 1.5 decades off, mostly too high, which only just passes, but is no better than guessing one value for all. The 16 free-energy barriers to a first reaction on metals were 26% off, mostly too low, which misses (rev-vdW-DF2 was 26% off, mostly too low, and misses). The 14 free-energy barriers to a layer's decomposition on metals were 51% off, mostly too high, which misses, and is no better than guessing one value for all (rev-vdW-DF2 was 50% off, and misses). The worst was four times too high, in a perfect layer that left its fragments no free site, and 3 more layers gave no value. The 10 chances that a precursor reacts at a collision were 4.2 decades off, too high in 8, which misses, and is no better than guessing one value for all (rev-vdW-DF2 was 4.0 decades off, too high in 8, and misses). About half of those references are our estimates from the dose that saturates a face, whereas the calculation is for its best site. The 12 chances that H₂ or CH₄ reacts at a collision with a metal were 1.6 decades off, too high in 12, which passes (rev-vdW-DF2 was 1.0 decades off, too high in 10, and passes). The 43 full layers' densities were 27% off, which misses. On metals the outcome was right for 42 of 43 molecules that react on heating, and 18 of 27 that leave whole, which misses. Another 5 of its slowest cases hadn't ended. No rate was checked for a precursor of Mo, Ru or Hf, on a native oxide, or for any precursor on a layer.", "In r²SCAN+rVV10, 39 bound states moved by 0.02 eV on average (1% of the binding), and by 0.2 eV at most. The tops of 34 fastest reactions moved by 0.11 eV (11% of the barrier): four were lower by 0.1 to 0.5 eV, and three were higher, the worst by 0.8 and 1.2 eV. Once a slower reaction's top fell by 0.5 eV, which made it the fastest. Both searches share their potentials and their rules for sites, so they can miss the same path.", "Outside the rates, energies are electronic ones, extrapolated to no smearing, with no zero-point, thermal or entropy terms and no spin–orbit coupling. They hold for this slab and coverage, and the slab's size wasn't varied for this case.", "The face is one ideal slab, without steps, defects or impurities other than any that its description names, and it carries one such molecule in each cell.", "These are calculated steps on ideal slabs, and no forecast of whether or where a film grows, even where the methods agree. A rule that we built on such steps called 22 of 50 published cases of selective deposition rightly (44%), where always saying “no selectivity” gets 25."], "doubts": ["Some of these results are doubtful; see the notes after them."], "binding": {"value": {"quantity": "adsorption energy, which is negative where it binds. With its sign turned it's the barrier to desorption, if none lies in the way of adsorption", "eV": {"r²SCAN+rVV10": -2.42, "optB88-vdW": -2.05, "rev-vdW-DF2": -1.87, "RPBE": 1.35}, "agreement": "The slab's 3 methods with dispersion agree on the sign, and span 0.55 eV, or 23% of r²SCAN+rVV10's value. RPBE, without dispersion, has the opposite sign to r²SCAN+rVV10."}, "relaxed_poses_above_the_lowest_in_r²SCAN+rVV10_eV": "0.00, 0.07, 0.07, 0.16, 0.17, 0.53, 0.65. These are the relaxations' own energies, before any search for a lower magnetic state.", "held_by": "1 bond between its N and the face's Ru", "shortest_distances_Å": {"its N to the face's Ru": 2.34}, "its_most_stretched_bond": "Si–N, by 5%", "states": {"the surface alone": {"bonded_neighbours_Å": {"Ru76": "9 Ru at 2.57 to 2.70", "Ru96": "9 Ru at 2.57 to 2.70"}, "bader_charges_e": {"Ru76": -0.06, "Ru96": -0.06}, "work_function_eV": 5.14, "d_band_centres_from_the_fermi_level_eV": {"Ru76": -1.65, "Ru96": -1.65}, "dipole_e_Å": 0.04}, "the free molecule": {"bonded_neighbours_Å": {"Si101": "N136 1.73, C102 1.87, C106 1.87, C117 1.88", "H133": "C117 1.10", "N136": "C135 1.45, C137 1.45, Si101 1.73"}, "bader_charges_e": {"Si101": 3.01, "H133": -0.02, "N136": -1.52}, "homo_lumo_gap_eV": {"r²SCAN+rVV10": 4.69}}, "the bound molecule": {"bonded_neighbours_Å": {"Ru76": "N136 2.34, 9 Ru at 2.65 to 2.74", "Ru96": "9 Ru at 2.56 to 2.73", "Si101": "N136 1.82, C106 1.86, C117 1.87, C102 1.88", "H133": "C117 1.12", "N136": "C135 1.48, C137 1.48, Si101 1.82, Ru76 2.34"}, "bader_charges_e": {"Ru76": 0.08, "Ru96": -0.04, "Si101": 2.97, "H133": -0.03, "N136": -1.4, "sum over the atoms from the gas": -0.01}, "work_function_eV": 3.69, "dipole_e_Å": 1.29}}, "vibrations": {"method": "r²SCAN+rVV10, harmonic, with imaginary wavenumbers written as negative", "moving_atoms": "C12H29NSi", "zero_point_energy_less_the_reactants_eV": -0.12, "wavenumbers_per_cm": [3109, 3095, 3091, 3075, 3065, 3053, 3050, 3031, 3020, 3018, 3016, 3011, 3004, 2999, 2993, 2987, 2982, 2979, 2977, 2977, 2957, 2947, 2867, 2851, 2764, 2762, 2747, 2727, 2714, 1483, 1480, 1474, 1472, 1470, 1464, 1459, 1458, 1452, 1445, 1443, 1429, 1425, 1415, 1412, 1404, 1393, 1392, 1387, 1385, 1379, 1376, 1351, 1334, 1312, 1301, 1300, 1279, 1274, 1262, 1257, 1252, 1230, 1220, 1203, 1175, 1158, 1148, 1121, 1115, 1092, 1079, 1065, 1052, 1041, 1018, 1018, 1010, 960, 933, 905, 900, 887, 837, 818, 799, 763, 752, 744, 734, 705, 688, 678, 655, 618, 596, 509, 451, 415, 391, 372, 364, 353, 318, 315, 291, 274, 264, 259, 239, 222, 214, 198, 182, 173, 170, 156, 148, 137, 133, 122, 98, 88, 80, 74, 69, 58, 49, 39, 31]}, "positions_Å": "Ru76 -8.10 12.47 12.41; Ru96 -6.74 10.11 12.31; Si101 -6.92 11.87 15.68; C102 -7.24 12.18 17.50; H103 -7.14 13.23 17.77; H104 -6.48 11.63 18.07; H105 -8.21 11.82 17.85; C106 -5.32 12.70 15.28; H107 -5.38 13.79 15.19; H108 -4.61 12.48 16.09; H109 -4.79 12.31 14.38; C110 -6.84 2.59 15.89; C111 -5.54 3.35 15.67; C112 -5.66 4.84 15.92; C113 -4.37 5.61 15.65; C114 -4.38 7.08 16.06; C115 -5.60 7.84 15.58; C116 -5.56 9.34 15.82; C117 -6.87 10.02 15.43; H118 -7.64 3.00 15.26; H119 -7.16 2.67 16.94; H120 -6.74 1.53 15.64; H121 -4.73 2.93 16.28; H122 -5.21 3.20 14.62; H123 -6.47 5.24 15.29; H124 -5.98 5.01 16.96; H125 -3.52 5.10 16.13; H126 -4.16 5.55 14.56; H127 -3.48 7.56 15.67; H128 -4.33 7.15 17.16; H129 -5.73 7.66 14.49; H130 -6.52 7.42 16.02; H131 -4.73 9.77 15.25; H132 -5.34 9.53 16.88; H133 -7.12 9.73 14.37; H134 -7.70 9.56 15.99; C135 -8.48 14.00 15.13; N136 -8.31 12.58 14.74; C137 -9.56 11.89 15.12; H138 -8.72 14.10 16.20; H139 -7.58 14.58 14.90; H140 -9.32 14.44 14.57; H141 -9.52 10.83 14.84; H142 -10.42 12.35 14.61; H143 -9.76 11.97 16.20"}, "reactions": [{"sort": "scission of one of its C–H bonds", "equation": "SiMe₂(nOct)(NMe₂) → C₁₂H₂₈NSi* + H*, by C–H scission", "reacting_bonds": {"where_the_path's_search_began": "at a C bonded to three H and one Si, over one Ru atom", "bonds_to_break": ["C106–H109"], "pairs_that_the_search_drew_together": ["H109–Ru80", "C106–Ru80"]}, "outcome": "One saddle was found on the path. The product has a lower form, which a learned potential found and DFT relaxed, and the way to it wasn't calculated. The reaction energy is that form's.", "doubts": ["Some of these results are doubtful; see the notes after them."], "values": [{"quantity": "barrier, from the bound molecule to the highest saddle", "eV": {"r²SCAN+rVV10": 0.3, "optB88-vdW": 0.46, "rev-vdW-DF2": 0.32, "RPBE": 0.58}, "agreement": "The slab's 3 methods with dispersion span 0.16 eV, or 53% of r²SCAN+rVV10's value."}, {"quantity": "energy of the highest saddle, from the reactants apart", "eV": {"r²SCAN+rVV10": -2.12, "optB88-vdW": -1.59, "rev-vdW-DF2": -1.55, "RPBE": 1.93}, "agreement": "The slab's 3 methods with dispersion agree on the sign, and span 0.57 eV, or 27% of r²SCAN+rVV10's value. RPBE, without dispersion, has the opposite sign to r²SCAN+rVV10."}, {"quantity": "reaction energy with all the products on the surface, from the reactants apart", "eV": {"r²SCAN+rVV10": -2.94, "optB88-vdW": -2.39, "rev-vdW-DF2": -2.38, "RPBE": 0.76}, "agreement": "The slab's 3 methods with dispersion agree on the sign, and span 0.56 eV, or 19% of r²SCAN+rVV10's value. RPBE, without dispersion, has the opposite sign to r²SCAN+rVV10."}], "states": [{"state": "the path's start", "is": "a minimum", "energy_eV": -2.42, "lengths_Å": {"C106–H109": 1.11, "H109–Ru80": 2.11, "C106–Ru80": 2.94}, "bonded_neighbours_Å": {"Ru80": "9 Ru at 2.57 to 2.73", "C106": "H107 1.09, H108 1.10, H109 1.11, Si101 1.86", "H109": "C106 1.11"}, "bader_charges_e": {"Ru80": -0.03, "C106": -0.8, "H109": -0.01, "sum over the atoms from the gas": -0.01}, "work_function_eV": 3.68, "dipole_e_Å": 1.29, "other_bonds_since_the_reactants": "Ru76–N136 formed"}, {"state": "the saddle", "is": "a saddle", "energy_eV": -2.12, "lengths_Å": {"C106–H109": 1.45, "H109–Ru80": 1.71, "C106–Ru80": 2.3}, "imaginary_wavenumber_per_cm": 884, "bonded_neighbours_Å": {"Ru80": "H109 1.71, C106 2.30, 9 Ru at 2.64 to 2.75", "C106": "H107 1.10, H108 1.10, Si101 1.85, Ru80 2.30", "H109": "Ru80 1.71"}, "bader_charges_e": {"Ru80": 0.06, "C106": -0.96, "H109": -0.02, "sum over the atoms from the gas": -0.19}, "work_function_eV": 3.73, "dipole_e_Å": 1.25, "other_bonds_since_the_reactants": "Ru76–N136 formed"}, {"state": "the path's end", "is": "a minimum", "energy_eV": -2.55, "lengths_Å": {"C106–H109": 2.23, "H109–Ru80": 1.92, "C106–Ru80": 2.17}, "bonded_neighbours_Å": {"Ru80": "H109 1.92, C106 2.17, 9 Ru at 2.65 to 2.79", "C106": "H107 1.10, H108 1.10, Si101 1.82, Ru80 2.17", "H109": "Ru79 1.79, Ru84 1.80, Ru80 1.92"}, "bader_charges_e": {"Ru80": 0.18, "C106": -1.04, "H109": -0.23, "sum over the atoms from the gas": -0.5}, "work_function_eV": 3.83, "dipole_e_Å": 1.16, "other_bonds_since_the_reactants": "Ru76–N136, Ru79–H109 and Ru84–H109 formed"}, {"state": "the settled product", "bonded_neighbours_Å": {"Ru80": "H107 1.90, C106 2.27, 9 Ru at 2.57 to 2.75", "C106": "H108 1.12, H107 1.16, Si101 1.88, Ru96 2.20, Ru80 2.27, Ru100 2.43", "H109": "Ru84 1.88, Ru83 1.89, Ru79 1.89"}, "bader_charges_e": {"Ru80": 0.06, "C106": -1.09, "H109": -0.28}, "work_function_eV": 4.02, "dipole_e_Å": 1.01}], "vibrations_at_its_top": {"method": "r²SCAN+rVV10, harmonic, with imaginary wavenumbers written as negative", "moving_atoms": "C12H29NSi", "zero_point_energy_less_the_reactants_eV": -0.25, "wavenumbers_per_cm": [3103, 3089, 3077, 3057, 3045, 3043, 3040, 3029, 3017, 3015, 3009, 3005, 3000, 2989, 2989, 2987, 2986, 2985, 2984, 2974, 2954, 2923, 2919, 2876, 2774, 2738, 2709, 2626, 1608, 1482, 1482, 1475, 1471, 1468, 1465, 1457, 1453, 1450, 1445, 1432, 1430, 1421, 1414, 1412, 1403, 1398, 1393, 1385, 1377, 1373, 1349, 1334, 1309, 1301, 1295, 1277, 1267, 1264, 1251, 1228, 1225, 1202, 1174, 1156, 1151, 1121, 1117, 1093, 1086, 1074, 1065, 1052, 1040, 1036, 1020, 1019, 1010, 960, 931, 909, 901, 889, 826, 805, 776, 751, 747, 716, 705, 687, 684, 658, 632, 604, 508, 490, 459, 415, 391, 375, 368, 346, 323, 317, 312, 301, 262, 261, 237, 230, 216, 199, 192, 177, 173, 161, 150, 142, 140, 126, 116, 88, 80, 75, 68, 58, 43, 32, -884]}, "positions_Å": {"the saddle": "Ru76 -1.38 0.79 12.39; Ru80 1.36 0.79 12.39; Si101 0.08 0.20 15.33; C102 0.06 0.58 17.18; H103 0.19 1.64 17.39; H104 0.91 0.06 17.64; H105 -0.84 0.24 17.68; C106 1.59 1.04 14.67; H107 1.60 2.08 15.03; H108 2.42 0.53 15.16; H109 2.47 1.35 13.56; C110 -0.03 -9.05 15.95; C111 1.28 -8.32 15.69; C112 1.20 -6.83 15.95; C113 2.49 -6.09 15.63; C114 2.52 -4.61 15.99; C115 1.29 -3.85 15.52; C116 1.38 -2.33 15.63; C117 0.07 -1.66 15.22; H118 0.05 -10.11 15.70; H119 -0.83 -8.63 15.33; H120 -0.33 -8.97 16.99; H121 2.09 -8.76 16.29; H122 1.58 -8.48 14.64; H123 0.38 -6.42 15.34; H124 0.91 -6.65 17.00; H125 3.34 -6.60 16.10; H126 2.68 -6.19 14.54; H127 3.42 -4.16 15.55; H128 2.61 -4.49 17.08; H129 1.10 -4.11 14.45; H130 0.39 -4.20 16.03; H131 2.21 -1.98 15.00; H132 1.64 -2.06 16.66; H133 -0.26 -2.12 14.25; H134 -0.73 -2.01 15.89; C135 -1.62 2.29 15.10; N136 -1.46 0.89 14.65; C137 -2.63 0.14 15.16; H138 -1.77 2.34 16.18; H139 -0.74 2.89 14.82; H140 -2.51 2.74 14.62; H141 -2.61 -0.90 14.83; H142 -3.56 0.60 14.76; H143 -2.69 0.18 16.25", "the settled product": "Ru76 -1.38 0.77 12.39; Ru79 4.08 0.78 12.31; Ru80 1.36 0.78 12.29; Ru83 5.40 3.12 12.32; Ru84 2.69 3.14 12.32; Ru96 0.03 -1.54 12.33; Ru100 2.69 -1.56 12.33; Si101 -0.23 -0.62 15.27; C102 0.50 -0.03 16.90; H103 -0.27 0.13 17.66; H104 1.08 0.88 16.80; H105 1.17 -0.81 17.27; C106 1.16 -0.69 14.01; H107 1.50 0.42 14.15; H108 2.02 -1.25 14.44; H109 4.04 2.35 13.37; C110 -2.91 -9.67 16.39; C111 -1.48 -9.19 16.17; C112 -1.30 -7.69 16.39; C113 0.08 -7.22 15.95; C114 0.44 -5.79 16.33; C115 -0.60 -4.75 15.90; C116 -0.03 -3.34 15.90; C117 -1.07 -2.25 15.61; H118 -3.01 -10.74 16.19; H119 -3.60 -9.14 15.71; H120 -3.24 -9.48 17.41; H121 -0.80 -9.74 16.83; H122 -1.17 -9.44 15.15; H123 -2.07 -7.15 15.81; H124 -1.48 -7.44 17.44; H125 0.84 -7.90 16.36; H126 0.15 -7.33 14.86; H127 1.40 -5.54 15.85; H128 0.60 -5.71 17.41; H129 -0.96 -4.98 14.89; H130 -1.48 -4.79 16.55; H131 0.77 -3.31 15.13; H132 0.47 -3.14 16.86; H133 -1.69 -2.56 14.76; H134 -1.75 -2.15 16.47; C135 -1.01 2.02 15.20; N136 -1.39 0.68 14.69; C137 -2.75 0.39 15.21; H138 -1.05 2.05 16.30; H139 -0.01 2.30 14.87; H140 -1.71 2.77 14.81; H141 -3.09 -0.58 14.87; H142 -3.45 1.16 14.85; H143 -2.76 0.42 16.31"}, "notes_on_the_results": {"doubts": ["In the saddle the molecule comes within 2.7 Å of its periodic image, so the values are those of a crowded layer."]}}, {"sort": "scission of its Si–NMe₂ bond", "equation": "SiMe₂(nOct)(NMe₂) → SiMe₂(nOct)* + NMe₂*", "reacting_bonds": {"where_the_product's_search_began": "with the molecule's Si brought to a Ru atom bonded to nine Ru, and its N to a Ru atom bonded to nine Ru", "bonds_to_break": ["Si101–N136"], "pairs_that_the_search_drew_together": ["Si101–Ru100", "N136–Ru99"]}, "outcome": "No path for this step was found, so the barrier is unknown. The search ended thus: “The search hadn't ended after 540 DFT calculations.” The product is the lowest that a separate search with the potential found, relaxed by DFT. The product has a lower form, which a learned potential found and DFT relaxed, and the way to it wasn't calculated. The reaction energy is that form's.", "doubts": ["Some of these results are doubtful; see the notes after them."], "values": [{"quantity": "reaction energy with all the products on the surface, from the reactants apart", "eV": {"r²SCAN+rVV10": -2.94, "optB88-vdW": -2.41, "rev-vdW-DF2": -2.38, "RPBE": 0.96}, "agreement": "The slab's 3 methods with dispersion agree on the sign, and span 0.56 eV, or 19% of r²SCAN+rVV10's value. RPBE, without dispersion, has the opposite sign to r²SCAN+rVV10."}], "states": [{"state": "the settled product", "bonded_neighbours_Å": {"Ru99": "N136 2.13, 9 Ru at 2.61 to 2.75", "Ru100": "9 Ru at 2.56 to 2.72", "Si101": "C102 1.89, C117 1.91, C106 1.93, Ru87 2.42, Ru91 2.90", "N136": "C137 1.46, C135 1.46, Ru99 2.13, Ru78 2.14"}, "bader_charges_e": {"Ru99": 0.14, "Ru100": -0.06, "Si101": 2.25, "N136": -1.05}, "work_function_eV": 3.87, "dipole_e_Å": 1.13}], "notes_on_the_results": {"doubts": ["In the surface after the step the molecule comes within 2.7 Å of its periodic image, so the values are those of a crowded layer."]}}], "rates": {"about": "Rates are by transition-state theory, from each named method's energies on r²SCAN+rVV10's structures, with a value for each temperature. The spread is the range of the methods' logarithms. rev-vdW-DF2 and optB88-vdW are close kin, so their agreement shows little. Gases are ideal, with their translation, rigid rotation, symmetry number and spin. Calculated vibrations are r²SCAN+rVV10's harmonic ones, of the whole molecule and of the surface's light atoms that it engages. A small imaginary one counts as real, and any under 50 cm⁻¹ is raised to that. Estimated vibrations come from a rule of ours, which turns a gas's rigid motions into soft vibrations and is fitted to calculated ones, so their prefactors are only typical ones. On 919 calculated states, most of them outside that fit, it misses the free energy's thermal part by 12% on average (about 13-fold in a rate at 280 °C), and by far more with bulky ligands, so it's shifted to match a like calculated state where there is one. Every site is taken to cover 0.2 nm², to match the calculated one, to ignore its neighbours and to trap each molecule that strikes it while it's empty. Desorption follows from that by detailed balance. “At once” marks a constant over kT/h, about 10¹³ s⁻¹, where this theory fails and no spread is given. A reaction's rate is how fast an unreacted site is converted for good, if that were its only reaction. A product can fall back until its by-product leaves, or until a further step uses it up, which is assumed to take a second. Only the time that a site spends unreacted is counted, so a rate can exceed that step's. An H atom that splits off an arriving molecule on a metal is assumed not to return. The rate includes the wait for a molecule, so it can't exceed the collisions, and methods that all reach that limit may still differ on the barrier. Tunnelling, other conformers and a weakly bound molecule's free gliding are left out, so the spread isn't the whole error. These are single steps on an ideal face, and not rates of growth.", "celsius": [150, 250, 350, 450], "gas_pressure_Pa": 10, "log10_collisions_with_a_site_per_second": [4.2, 4.2, 4.2, 4.1], "the_whole_molecule": {"vibrations": "calculated", "entropy_of_adsorption_J_per_mol_K_at_250_C_and_1_bar": -260, "desorption": {"log10_prefactor_per_second_at_250_C": 21.5, "arrhenius_activation_energy_eV_at_250_C": {"r²SCAN+rVV10": 2.49, "rev-vdW-DF2": 1.95, "optB88-vdW": 2.13}, "log10_rate_constant_per_second": {"r²SCAN+rVV10": [-8.2, -2.5, 1.4, 4.1], "rev-vdW-DF2": [-1.7, 2.8, 5.8, 7.9], "optB88-vdW": [-3.8, 1.0, 4.3, 6.6], "spread": [6.5, 5.3, 4.4, 3.8]}}, "log10_share_of_sites_taken_if_it_did_not_react": {"r²SCAN+rVV10": [0.0, 0.0, 0.0, -0.3], "rev-vdW-DF2": [0.0, 0.0, -1.6, -3.8], "optB88-vdW": [0.0, 0.0, -0.4, -2.5], "spread": [0.0, 0.0, 1.6, 3.5]}}, "reactions": [{"equation": "SiMe₂(nOct)(NMe₂) → C₁₂H₂₈NSi* + H*, by C–H scission", "note": "By r²SCAN+rVV10 at 450 °C its H could return within a second, so its rate holds only if that H is carried off.", "vibrations": "calculated", "over_its_transition_state_from_the_bound_molecule": {"log10_prefactor_per_second_at_250_C": 12.2, "arrhenius_activation_energy_eV_at_250_C": {"r²SCAN+rVV10": 0.18, "rev-vdW-DF2": 0.21, "optB88-vdW": 0.34}, "log10_rate_constant_per_second": {"r²SCAN+rVV10": [10.0, 10.4, 10.7, 10.9], "rev-vdW-DF2": [9.7, 10.2, 10.5, 10.7], "optB88-vdW": [8.1, 8.9, 9.4, 9.8], "spread": [1.9, 1.5, 1.3, 1.1]}}, "log10_reverse_rate_constant_per_second": {"r²SCAN+rVV10": [3.7, 5.5, 6.7, 7.6], "rev-vdW-DF2": [3.6, 5.4, 6.6, 7.5], "optB88-vdW": [4.0, 5.8, 6.9, 7.8], "spread": [0.4, 0.4, 0.3, 0.3]}, "log10_chance_that_a_colliding_molecule_reacts_before_it_leaves": {"r²SCAN+rVV10": [0.0, 0.0, 0.0, 0.0], "rev-vdW-DF2": [0.0, 0.0, 0.0, 0.0], "optB88-vdW": [0.0, 0.0, 0.0, 0.0], "spread": [0.0, 0.0, 0.0, 0.0]}, "log10_rate_per_site_per_second_if_it_were_the_only_reaction": {"r²SCAN+rVV10": [4.2, 4.2, 4.2, 4.1], "rev-vdW-DF2": [4.2, 4.2, 4.2, 4.1], "optB88-vdW": [4.2, 4.2, 4.2, 4.1], "spread": [0.0, 0.0, 0.0, 0.0]}}, {"equation": "SiMe₂(nOct)(NMe₂) → SiMe₂(nOct)* + NMe₂*", "note": "No path was found, so it has no rate."}]}, "notes_on_the_results": {"doubts": ["The bound molecule comes within 2.7 Å of its periodic image, so its energy includes that contact."]}, "run_times": ["placing of the adsorbate's starts, by geometry alone: 13 s on 4 vCPUs (Intel Xeon).", "relaxations with a learned potential, and not DFT, 2 runs (143 atoms): 2 to 44 s each on one shared H100.", "anneals by molecular dynamics, and relaxations with a learned potential, and not DFT, 3 runs (143 atoms): 38 to 67 s each on one shared H100.", "search for poses with the learned potential PET-MAD-S 1.6.0 and D3 (143 atoms): 1,465 s on 16 vCPUs (AMD EPYC).", "r²SCAN+rVV10 relaxation, with the learned potential PET-MAD choosing the steps, 11 runs (100 to 143 atoms): 171 to 2,318 s each on 32 vCPUs (AMD EPYC, Intel Xeon).", "r²SCAN+rVV10 single point, with a search for lower electronic states, 12 runs (100 to 143 atoms): 966 to 3,310 s each on 32 vCPUs (AMD EPYC, Intel Xeon).", "r²SCAN+rVV10 relaxation of a molecule in the DFT code, with the learned potential PET-MAD choosing the steps (43 atoms): 51 s on 16 vCPUs (AMD EPYC).", "r²SCAN+rVV10 single point of a molecule in the DFT code, with a search for lower electronic states (43 atoms): 42 s on 16 vCPUs (AMD EPYC).", "search for the step's paths with the learned potential PET-MAD and D3(BJ), 2 runs (143 atoms): 2,694 to 5,147 s each on 32 vCPUs (AMD EPYC).", "r²SCAN+rVV10 search for saddles and their ends in the DFT code, with the learned potential PET-MAD choosing the steps, 2 runs (143 atoms): 10,181 to 38,903 s each on 32 vCPUs (AMD EPYC, Intel Xeon).", "rev-vdW-DF2 single point, with a search for lower electronic states, 5 runs (100 to 143 atoms): 442 to 1,485 s each on 32 vCPUs (AMD EPYC, Intel Xeon).", "optB88-vdW single point, with a search for lower electronic states, 5 runs (100 to 143 atoms): 431 to 1,435 s each on 32 vCPUs (AMD EPYC, Intel Xeon).", "RPBE single point, with a search for lower electronic states, 5 runs (100 to 143 atoms): 360 to 1,609 s each on 32 vCPUs (AMD EPYC, Intel Xeon).", "rev-vdW-DF2 single point of a molecule in the DFT code, with a search for lower electronic states (43 atoms): 73 s on 16 vCPUs (Intel Xeon).", "optB88-vdW single point of a molecule in the DFT code, with a search for lower electronic states (43 atoms): 114 s on 16 vCPUs (Intel Xeon).", "RPBE single point of a molecule in the DFT code, with a search for lower electronic states (43 atoms): 48 s on 16 vCPUs (Intel Xeon).", "rev-vdW-DF2 single points on 3 structures in the DFT code, with a search for lower electronic states (143 atoms): 5,021 s on 32 vCPUs (Intel Xeon).", "optB88-vdW single points on 3 structures in the DFT code, with a search for lower electronic states (143 atoms): 2,250 s on 32 vCPUs (Intel Xeon).", "RPBE single points on 3 structures in the DFT code, with a search for lower electronic states (143 atoms): 4,092 s on 32 vCPUs (Intel Xeon).", "search for the lowest product with the learned potential PET-MAD and D3(BJ) (143 atoms): 779 s on 16 vCPUs (Intel Xeon).", "r²SCAN+rVV10 search near a path's top in the DFT code, with the learned potential PET-MAD choosing the steps, 3 runs (143 atoms): 1,301 to 3,179 s each on 32 vCPUs (AMD EPYC, Intel Xeon).", "r²SCAN+rVV10 force constants by finite differences in the DFT code, 27 runs (143 atoms): 1,297 to 5,214 s each on 32 vCPUs (AMD EPYC, Intel Xeon).", "r²SCAN+rVV10 force constants by finite differences in the DFT code, 2 runs (43 atoms): 1,389 to 2,913 s each on 16 vCPUs (AMD EPYC, Intel Xeon)."]}